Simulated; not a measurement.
{"formula": "Cu2InGaSe4", "space_group": "I-4", "property": "surface energy and band edges", "of": {"face": "(1 0 2)", "terminations": ["half a plane of Se, with Se at 1.80 Å beneath it as cut", "half a plane of Se, with Cu2InGaSe2 at 0.11 Å beneath it as cut"]}, "method": {"name": "r²SCAN on a slab", "program": "dft", "known_error": "In our r²SCAN tests on ten faces, ionisation energies were 0.8 eV too low on average and up to 1.7 (MgO and ZnO), and seven faces' affinities 0.4 eV off on average and up to 1.2; the surface energy is untested."}, "notes": ["The band edges given are the crystal's own.", "The surface stress is rough: in our test on one face of a metal, it went from 0.8 to 1.9 N/m with the mesh and the thickness.", "The cut leaves half of one plane on each side, and a face that ends in a whole plane can have very different values.", "The cut breaks 4.4 Cu–Se (2.41 to 2.43 Å), 2.7 Ga–Se (2.44 Å) and 2.7 In–Se (2.61 Å) bonds per nm², for the two new faces together.", "The slab's two sides differ, so its energy and stress are their means, and any pair of numbers is in the order of the terminations.", "The slab is bare and stoichiometric. A learned potential (PET-OMat) chose its cut and starting positions, from which r²SCAN relaxed it, with its middle held. A reconstruction may have been missed.", "The remaining notes are on the crystal's structure and ground state.", "r²SCAN puts Cu's and Ag's filled d levels too high, so such a compound's gap is typically 0.6 to 1.1 eV too narrow, and can close."], "caution": "Some of these results are doubtful; see the notes after them.", "values": {"mean_surface_energy_J_per_m2": 0.54, "ionisation_energy_eV": [5.13, 4.95], "electron_affinity_eV": [4.82, 4.63], "work_function_eV": [5.06, 4.87], "mean_tensile_surface_stress_averaged_over_directions_N_per_m": 0.6, "outer_atoms_move_out_from_slab_middle_A": [{"Se": -0.79}, {"Se": 0.01}]}, "structure": {"cell": {"a": 5.702, "c": 11.402}, "sites": [["Cu", "2a", 0, 0, 0], ["Cu", "2c", 0, 0.5, 0.25], ["In", "2b", 0, 0, 0.5], ["Ga", "2d", 0, 0.5, 0.75], ["Se", "8g", 0.2337, 0.2356, 0.1309]], "relaxed_in": "r²SCAN", "starting_structure": "a calculated one from the Materials Project", "slab": {"atoms": 144, "thickness_A": 18.1, "surface_cell": {"a": 5.7, "b": 32.25, "gamma": 90.0}}}, "ground_state": {"method": "r²SCAN", "program": "dft", "energy_above_hull_meV_per_atom": 4, "magnetic_order": "none"}, "notes_on_the_results": {"notes": ["Relaxing forms new In–Se bonds of 2.61 Å in place of severed ones.", "It moves Se atoms by up to 2.2 Å, so the values are of a face that has rearranged, and may no longer end as it was cut.", "The slab has next to no gap, because its faces have states of their own or charge passes between them. Moments or a larger reconstruction could open a gap and lower the energy.", "HSE06 wasn't run on this slab, and so gives no band edges, but it gives the crystal a gap of 1.08 eV.", "Another cut of this face gives 0.46 J/m², as the mean of its two sides."]}, "run_times": {"this_property": ["The learned potential PET-OMat, first guess at the structure, which DFT may not use (8 atoms): 11 s on 4 vCPUs (AMD EPYC).", "The learned potential PET-OMat, screening and relaxations of candidate slabs, 4 runs (at most 128 atoms): from 63 s (1 face) to 6.0 min (14 faces) on 16 vCPUs, summing to 9.6 min.", "r²SCAN single point, 26 runs: from 22 s (48 atoms, 3 k-points, cell with vacuum) to 16 min (144 atoms, 20 k-points, cell with vacuum) on 16 vCPUs (AMD EPYC), summing to 74 min.", "r²SCAN single point, 7 runs: from 27 s (8 atoms, 225 k-points) to 55 s (24 atoms, 9 k-points, cell with vacuum) on 4 vCPUs (AMD EPYC), summing to 4.7 min.", "r²SCAN relaxation in a fixed cell, 10 runs (cell with vacuum): from 40 s (24 atoms, 16 k-points, 5 steps) to 9.7 min (96 atoms, 14 k-points, 6 steps) on 16 vCPUs, summing to 25 min.", "r²SCAN relaxation in a fixed cell (144 atoms, 14 k-points, cell with vacuum, 7 steps): 10 min on 32 vCPUs (AMD EPYC).", "r²SCAN single point with band energies, 5 runs (cell with vacuum): from 78 s (32 atoms, 25 k-points, bands at 29 k-points) to 25 min (144 atoms, 20 k-points, bands at 14 k-points) on 16 vCPUs, summing to 36 min.", "r²SCAN single point with band energies, 2 runs (8 atoms, bands at 1 k-point): 11 s (75 k-points) and 12 s (5×5×5 k-mesh) on 4 vCPUs (AMD EPYC).", "HSE06 single point (8 atoms, 75 k-points): 21 s on 16 vCPUs (AMD EPYC).", "HSE06 single point, 4 runs (cell with vacuum): from 8.1 min (24 atoms, 9 k-points) to 42 min (48 atoms, 3 k-points) on 16 vCPUs (AMD EPYC), summing to 68 min.", "Together these used 63 vCPU-hours.", "These runs were for 6 cuts of its faces together."]}}